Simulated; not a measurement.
{"formula": "Ac2Mn2O3Se2", "space_group": "I4/mmm", "property": "relaxed structure and formation energy", "method": {"name": "r²SCAN", "program": "dft", "known_error": "On oxides and halides in our tests, it missed measured formation enthalpies by 0.07 eV per atom and volumes by 1% on average."}, "notes": ["A learned potential took the relaxation's first steps, and DFT finished it. No distortion of lower symmetry was looked for, except any that an order of spins or orbitals brings, so the crystal may be unstable against one.", "The values with spin–orbit coupling rest on a further run, with no atom moved and the spins started along c. All the others leave it out.", "The hull is built from a list of measured and predicted phases of these elements, in the same method. Most of those were relaxed by a learned potential and then loosely by DFT, which in a few left the potential's cell as it was.", "In our tests the cohesive energies of 22 transition metals missed by 0.4 eV per atom on average, and a compound carries its elements' errors in proportion.", "A label such as O1 counts that element's sites, in the structure's order.", "Our list of phases has no other structure of this formula, so none was compared.", "Actinium has no stable isotope, so this crystal is radioactive.", "Its gap is called direct or indirect in the zone of the magnetic cell, which is twice as large as the crystal's primitive cell and folds its bands.", "r²SCAN can choose the wrong magnetic order, or give one to a crystal that really has none."], "caution": "Some of these results are doubtful; see the notes after them.", "values": {"formation_energy_eV_per_atom": -2.532, "energy_above_hull_meV_per_atom": 0, "cohesive_energy_eV_per_atom": 5.54, "band_gap_eV": 1.48, "gap_is_direct": false, "least_direct_gap_eV": 1.77, "density_g_per_cm3": 7.45, "volume_Å3_per_atom": 19.07, "magnetic_order": "antiferromagnetic", "kind_of_order_is_decided_in_this_method": true, "net_moment_μB_per_formula_unit": 0.0, "formation_energy_with_spin_orbit_eV_per_atom": -2.528, "band_gap_with_spin_orbit_eV": 1.48, "dimensions_of_bonding": 3, "is_polar": false, "nearest_neighbours_Å": {"Mn–O": 2.09, "Ac–O": 2.46, "Mn–Se": 2.8}, "neighbours": {"Mn": "2 O at 2.09 Å (180° apart), 4 Se at 2.80 Å and 4 Mn at 2.96 Å [MnO₂Se₄ octahedron, angles 83 to 97°]", "Ac": "4 O at 2.46 Å and 4 Se at 3.43 Å", "O1": "4 Mn at 2.09 Å", "O2": "4 Ac at 2.46 Å", "Se": "4 Mn at 2.80 Å and 4 Ac at 3.43 Å"}, "shortest_distances_of_other_pairs_Å": {"Ac–Ac": 3.94}, "lowest_mixture_of_other_formulas": [{"formula": "Ac2MnO2Se2", "space_group": "P-4m2", "share_of_atoms": 0.778, "formation_energy_eV_per_atom": -2.694, "structure_is_by_analogy": true}, {"formula": "MnO", "space_group": "I-4m2", "share_of_atoms": 0.222, "formation_energy_eV_per_atom": -1.911, "structure_is_from": "our own calculations"}], "energy_above_that_mixture_meV_per_atom": -12}, "structure": {"cell": {"a": 4.189, "c": 19.554}, "sites": [["Mn", "4c", 0, 0.5, 0], ["Ac", "4e", 0, 0, 0.1837], ["O", "2a", 0, 0, 0], ["O", "4d", 0, 0.5, 0.25], ["Se", "4e", 0, 0, 0.4047]], "relaxed_in": "r²SCAN", "before_relaxation": {"source": "a guess, made by putting other elements into another crystal's structure, and relaxing or resizing it with learned potentials", "space_group": "I4/mmm", "cell": {"a": 4.22, "c": 19.382}, "sites": [["Mn", "4c", 0, 0.5, 0], ["Ac", "4e", 0, 0, 0.1837], ["O", "2a", 0, 0, 0], ["O", "4d", 0, 0.5, 0.25], ["Se", "4e", 0, 0, 0.4043]]}}, "notes_on_the_results": {"notes": ["Through its 2 O and 4 Se, Mn shares faces with 4 Mn, edges with 2 Mn and 4 Ac, and corners with 2 Mn (Mn–O–Mn 180°) and 8 Ac. Through its 4 O and 4 Se, Ac shares faces with 4 Ac, edges with 4 Mn and 4 Ac, and corners with 8 Mn and 4 Ac.", "The formation energy is relative to antiferromagnetic δ-Mn (lower in r²SCAN than its usual form), fcc Ac, O₂ molecules and trigonal Se.", "The MnO in the mixture lies 37 meV per atom below its usual form, which is in space group Fm-3m (COD 9006658).", "The relaxed crystal is itself among the listed phases, one built by analogy with a form of La₂Mn₂O₃Se₂.", "Without a U, the gap in r²SCAN of a compound with moments on an open d shell can be several times too narrow."]}, "run_times": {"relaxation_and_ground_state": ["The learned potential PET-OMat, first guess at the structure, which DFT may not use (9 atoms): 7 s on 4 vCPUs (AMD EPYC).", "r²SCAN single point, 11 runs (spin-polarised): from 17 s (9 atoms, 100 k-points, light settings) to 1.9 min (18 atoms, 64 k-points, light settings) on 4 vCPUs (Intel Xeon), summing to 9.4 min.", "r²SCAN single point, 4 runs (spin-polarised): from 27 s (18 atoms, 128 k-points) to 97 s (36 atoms, 50 k-points, light settings) on 16 vCPUs (Intel Xeon), summing to 3.9 min.", "r²SCAN relaxation (9 atoms, 100 k-points, spin-polarised, 7 steps): 3.9 min on 4 vCPUs (Intel Xeon).", "r²SCAN relaxation (18 atoms, 32 k-points, spin-polarised, 7 steps): 50 s on 16 vCPUs (Intel Xeon).", "r²SCAN single point with band energies, 2 runs (18 atoms, 128 k-points, spin-polarised): 31 s (bands at 24 k-points) and 32 s (bands at 43 k-points) on 16 vCPUs (Intel Xeon).", "r²SCAN single point with band energies (18 atoms, 25 k-points, bands at 13 k-points, spin-polarised): 63 s on 4 vCPUs (Intel Xeon).", "r²SCAN+SOC single point with band energies (18 atoms, 25 k-points, bands at 13 k-points): 2.4 min on 16 vCPUs (Intel Xeon).", "Together these used 3.2 vCPU-hours."]}}